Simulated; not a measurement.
{"formula": "NbC", "space_group": "Fm-3m", "property": "the optical frequencies, with the atoms that move in each", "method": {"name": "lattice dynamics at Γ, starting from the crystal as relaxed in SCAN", "program": "VASP 6.6.1", "run_in": "SCAN", "as_run": ["VASP calculated the vibrations at Γ from displacements in SCAN, for the relaxed crystal."], "in_general": "The harmonic frequencies at the zone centre of the primitive cell are calculated in the ground state's own method and magnetic order, for a metal or an insulator. They leave out the longitudinal shift, anharmonicity and the rest of the zone, so they can't show that a crystal is stable. Against 15 or more crystals' measurements, r²SCAN's and HSE06's highest frequency was typically 2 or 3% off, more if soft. Our DFT code gives the force constants, or VASP the forces on displaced atoms, from which our own scripts take them. The scripts impose the crystal's symmetry and the acoustic sum rule, and find the modes."}, "notes": ["VASP calculated the vibrations at Γ from displacements in SCAN, for the relaxed crystal."], "values": {"lowest_optical_vibration_at_Γ_in_cm⁻¹": 520, "highest_vibration_at_Γ_without_the_longitudinal_shift_in_cm⁻¹": 520}, "structure": {"cell": {"a": 4.474}, "sites": [["Nb", "4a", 0, 0, 0], ["C", "4b", 0.5, 0.5, 0.5]], "relaxed_in": "SCAN", "starting_structure": "a measured one from the Crystallography Open Database"}, "notes_on_the_results": {"notes": ["Optical vibrations at Γ in cm⁻¹: 520 (×3). Its kinetic energy is 89% C and 11% Nb.", "Each element's frequency in cm⁻¹, if one of its atoms moved in every primitive cell, all in step, with the other atoms held, as a root mean square over sites and directions: Nb 176 and C 490. That leaves out the forces between an atom and its own copies, the nearest 3.2 Å away, so an atom that moved alone could be far faster. The root mean square of all the frequencies at Γ, with the three acoustic ones as zero, is 368 cm⁻¹."]}, "run_times": {"this_calculation": ["VASP, SCAN forces in one displaced cell for Γ phonons, 4 runs (2 atoms, 21×21×21 k-mesh): 50 to 86 s each on 16 vCPUs, summing to 4.3 min."]}}